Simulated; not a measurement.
{"subject": "A step of wet etching: the Ge–O bond of Ge(OH)₃–OSi(OH)₃, attacked in water by water, with 3 further water molecules", "context": "The cluster is a free molecule that stands for one site of SiGe's oxide, with no lattice to hold it. The etchant is met in rinses and every aqueous bath. Clusters and etchants are crossed systematically, so this needn't be a workable etch, and one step's rate isn't a film's etch rate.", "cluster_smiles": "O[Si](O)(O)[O:2][Ge:1]([OH])([OH])[OH]", "etchant_smiles": "[OH2:3]", "numbered_atoms": "1 is the centre, 2 leaves it, and 3 or an atom like it attacks. Protons on N, O, S and halogens are free to move, so the names are of the starting forms.", "total_charge": 0, "method": {"search": "A learned potential (OrbMol-v2), with a correction for the solvent that we fitted to DFT, searched at random for the complexes, intermediates and saddles, with protons passing directly or by way of the other molecules. It kept only paths on which the named etchant breaks the named bond, though a water may bind the centre too, and which leave the cluster's other bonds whole. So an attack by another of the molecules, on another bond or on a capping group may be faster. Most of that search ran on a quicker network that we taught to copy the potential, which then refined the lowest. All structures are closed shells, so no path by way of radicals, or of the solid's own electrons and holes, was searched.", "structures_and_vibrations": "B3LYP-D4 in PySCF, in a C-PCM continuum of water with SMD's radii (but at least 2 Å for metals), then converged the lowest candidates, followed each saddle downhill to both its ends by relaxations in short steps, and gave the vibrations, by differences of its forces. Its basis is def2-SVP on H to F, and def2-TZVP on heavier atoms without the main groups' f functions, with diffuse functions on N, chalcogens and halogens. Every structure, vibration and energy here is from DFT or beyond. ", "energies": "Final energies are single points by PySCF, in the def2-TZVPD basis with density fitting, in SMD's continuum of water at 25 °C, with SMD18's radii for Br and I and at least 2 Å for each metal. Elements past Kr have def2's scalar-relativistic core potentials, and there is no other relativity, no spin–orbit coupling and no counterpoise correction. The second continuum is C-PCM, with 1.2 times the van der Waals radii (1.32 Å for H, and at least 2.4 Å for metals) and no surface tensions. The values in a vacuum are on the same structures. There most ions with two or more negative charges don't bind their last electrons, which only the basis holds in. CCSD(T) is a composite estimate of its basis limit in a vacuum, with ωB97M-V's solvation energy added: Hartree–Fock in quadruple zeta, MP2's correlation extrapolated from triple and quadruple zeta (both by PySCF), and Psi4's DLPNO-CCSD(T) less its local MP2 in triple zeta, with its normal cut-offs, but for a tight one on pairs and looser ones on triples. The bases are jun-cc-pV(n+d)Z for H, B to F and Al to Cl, cc-pwCVnZ for the d block, and aug-cc-pwCVnZ less its highest diffuse shell for the heavier p block, with core potentials from Cu on. The d block's outer cores and the heavier p block's d shells are correlated, and other cores are frozen. On 14 small reactions of ours, the local approximation was 0.014 eV (0.6% of their mean size) from canonical CCSD(T) on average, and at most 0.04 eV (3%), and bound every complex a little too weakly.", "charges_and_bond_orders": "Charges, Wiberg's bond orders (both in intrinsic atomic orbitals) and frontier levels are ωB97M-V's in SMD. Atoms are numbered by their lines in that point's own structure, and angles are in degrees.", "free_energies": "A free energy adds to each method's energy the zero-point and thermal terms of a rigid rotor and harmonic oscillator, with Grimme's free-rotor entropy for soft modes, at 1 mol/L. Each state is the lowest arrangement that was found for it, with no symmetry number or entropy of conformers, so values are for one bond. Changes of conformer and of hydrogen bonds, the moves of protons away from an intermediate's centre or within the reactants' and products' complexes, and a metal's uptake of water are all taken to be fast.", "barriers_and_rates": "The barrier is the largest rise in free energy along the path, from the separate reactants, their complex, or any intermediate that is reached before that rise's top. B3LYP-D4, with estimated thermal terms, judges which minima off the path are so reached. But where such a minimum seemed deep enough to raise the barrier, and its way in lay within about 30 kJ/mol of that top, ωB97M-V at 25 °C settles it for all methods. Every method's barrier is along the path that is lowest by ωB97M-V, which needn't be its own lowest. Rates are Eyring's, with no tunnelling or recrossing. The continuum is that of pure water at 25 °C at every temperature, which is a rough stand-in for a hot or concentrated bath, and its own entropy is counted in the energy. Bringing molecules together costs a gas's entropy here, so a barrier from the separate reactants probably grows too fast with temperature, by roughly 15 kJ/mol in 100 K, and these rates give no reliable activation energy."}, "known_errors": "These calculations missed their check against measurements, in every method. On 31 measured rates of molecules in water, ωB97M-V's barriers are 13 kJ/mol (17%) off on average, which is over a hundredfold in rate. It orders 49 of 53 clearly different pairs of molecules' rates rightly, but its differences are about as far off as the measured ones are large. Against 19 etch rates of Si, Ge and their compounds, each taken as one site's barrier, it's 27 kJ/mol (30%) off, and orders only 16 of 21 clear pairs rightly, so it doesn't predict selectivities. Its 22 activation energies are 30 kJ/mol (51%) too low on average. No molecule tested an oxidation, fluoride's attack on Si, or any bond of Si or Ge but Si–O, and nothing tested HfO₂, ZrO₂, a low-k film or any III–V compound but AlN. In our own tests, three new searches in place of the one, with an earlier and less thorough way of following them up, moved 102 barriers by 4 kJ/mol (6%) on average, 13 of them by over 10, and by at most 26. Converging and vibrating the structures again in a triple-zeta basis on every atom moved 21 smaller cases' barriers by 1.2 kJ/mol (1.4%) on average, and by at most 4. The forces leave out the grid's response. Adding it, on a finer grid, moved 34 structures' free energies by 0.3 kJ/mol on average (0.4% of a typical barrier), and by at most 3.", "separate_reactants": {"about": "The zero of every level is the cluster alone at 1 mol/L, and the etchant together with its waters at 13.8 mol/L, which is pure water's 55.3 shared among such clusters, each in the continuum.", "cluster": {"centre": "Ge6", "centre's_charge": 1.81, "centre's_neighbours": [{"atoms": "Ge6–O5", "group": "O(Si), which leaves", "length_ang": 1.778, "bond_order": 0.7, "charge": -0.99, "hydrogen_bonds_accepted": 0}, {"atoms": "Ge6–O7", "group": "OH", "length_ang": 1.766, "bond_order": 0.79, "charge": -0.86, "hydrogen_bonds_accepted": 0, "angle_from_the_leaving_atom": 111}, {"atoms": "Ge6–O8", "group": "OH", "length_ang": 1.774, "bond_order": 0.78, "charge": -0.88, "hydrogen_bonds_accepted": 0, "angle_from_the_leaving_atom": 108}, {"atoms": "Ge6–O9", "group": "OH", "length_ang": 1.766, "bond_order": 0.79, "charge": -0.86, "hydrogen_bonds_accepted": 0, "angle_from_the_leaving_atom": 111}], "highest_filled_eV": -11.468, "lowest_empty_eV": 0.37}, "etchant_with_its_waters": {"molecules": "4 H₂O", "highest_filled_eV": -11.552}}, "mechanism": "associative: the centre takes a new group, and the bond breaks afterwards", "lowest_path_found": [{"point": "the reactants' complex", "molecules": "GeSiH₆O₇ + 4 H₂O", "free_energy_at_25_C_kJ_per_mol": {"ωB97M-V": 4.3, "PBE0-D3(BJ)": -0.8, "r²SCAN-D4": -4.2, "LC-ωPBE-D3(BJ)": 8.1, "ωB97M-V in C-PCM": 7.8}, "energy_without_thermal_terms_by_ωB97M-V_kJ_per_mol": -62.2, "centre": "Ge6", "centre's_charge": 1.8, "centre's_neighbours": [{"atoms": "Ge6–O5", "group": "O(Si), which leaves", "length_ang": 1.759, "bond_order": 0.74, "charge": -0.98, "hydrogen_bonds_accepted": 0}, {"atoms": "Ge6–O7", "group": "OH", "length_ang": 1.786, "bond_order": 0.74, "charge": -0.84, "hydrogen_bonds_accepted": 1, "angle_from_the_leaving_atom": 103}, {"atoms": "Ge6–O8", "group": "OH", "length_ang": 1.766, "bond_order": 0.79, "charge": -0.86, "hydrogen_bonds_accepted": 1, "angle_from_the_leaving_atom": 114}, {"atoms": "Ge6–O9", "group": "OH", "length_ang": 1.768, "bond_order": 0.8, "charge": -0.86, "hydrogen_bonds_accepted": 0, "angle_from_the_leaving_atom": 104}]}, {"point": "saddle 1", "what": "Between the two ends of its descents, Ge6–O11 forms.", "unstable_mode_per_cm": "76i", "that_mode_mostly_changes": ["Ge6–O11"], "free_energy_at_25_C_kJ_per_mol": {"ωB97M-V": 18.7, "PBE0-D3(BJ)": 20.9, "r²SCAN-D4": 15.2, "LC-ωPBE-D3(BJ)": 24.4, "ωB97M-V in C-PCM": 15.4}, "energy_without_thermal_terms_by_ωB97M-V_kJ_per_mol": -39.6, "note": "By ωB97M-V, with the thermal terms, it lies under a neighbouring minimum, and so is no barrier from that side.", "centre": "Ge6", "centre's_charge": 1.77, "centre's_neighbours": [{"atoms": "Ge6–O5", "group": "O(Si), which leaves", "length_ang": 1.761, "bond_order": 0.72, "charge": -0.98, "hydrogen_bonds_accepted": 0}, {"atoms": "Ge6–O7", "group": "OH", "length_ang": 1.785, "bond_order": 0.75, "charge": -0.83, "hydrogen_bonds_accepted": 1, "angle_from_the_leaving_atom": 116}, {"atoms": "Ge6–O8", "group": "OH", "length_ang": 1.777, "bond_order": 0.78, "charge": -0.86, "hydrogen_bonds_accepted": 0, "angle_from_the_leaving_atom": 113}, {"atoms": "Ge6–O9", "group": "OH", "length_ang": 1.805, "bond_order": 0.7, "charge": -0.85, "hydrogen_bonds_accepted": 1, "angle_from_the_leaving_atom": 100}, {"atoms": "Ge6–O11", "group": "OH₂", "length_ang": 2.508, "bond_order": 0.16, "charge": -0.76, "hydrogen_bonds_accepted": 0, "angle_from_the_leaving_atom": 81}]}, {"point": "intermediate 1", "what": "an adduct", "molecules": "GeSiH₈O₈ + 3 H₂O", "free_energy_at_25_C_kJ_per_mol": {"ωB97M-V": 18.9, "PBE0-D3(BJ)": 19.7, "r²SCAN-D4": 9.9, "LC-ωPBE-D3(BJ)": 24.7, "ωB97M-V in C-PCM": 20.2}, "energy_without_thermal_terms_by_ωB97M-V_kJ_per_mol": -51.7, "centre": "Ge6", "centre's_charge": 1.74, "centre's_neighbours": [{"atoms": "Ge6–O5", "group": "O(Si), which leaves", "length_ang": 1.843, "bond_order": 0.61, "charge": -1.01, "hydrogen_bonds_accepted": 0}, {"atoms": "Ge6–O7", "group": "OH", "length_ang": 1.802, "bond_order": 0.71, "charge": -0.84, "hydrogen_bonds_accepted": 1, "angle_from_the_leaving_atom": 93}, {"atoms": "Ge6–O8", "group": "OH", "length_ang": 1.788, "bond_order": 0.75, "charge": -0.87, "hydrogen_bonds_accepted": 0, "angle_from_the_leaving_atom": 96}, {"atoms": "Ge6–O9", "group": "OH", "length_ang": 1.801, "bond_order": 0.72, "charge": -0.85, "hydrogen_bonds_accepted": 1, "angle_from_the_leaving_atom": 98}, {"atoms": "Ge6–O12", "group": "OH₂", "length_ang": 2.094, "bond_order": 0.34, "charge": -0.7, "hydrogen_bonds_accepted": 0, "angle_from_the_leaving_atom": 177}]}, {"point": "saddle 2", "what": "Between the two ends of its descents, H23 moves from O11 to O10 and H24 moves from O12 to O11.", "unstable_mode_per_cm": "617i", "that_mode_mostly_changes": ["O10–H23", "O11–H23"], "free_energy_at_25_C_kJ_per_mol": {"ωB97M-V": 44.9, "PBE0-D3(BJ)": 37.6, "r²SCAN-D4": 22.9, "LC-ωPBE-D3(BJ)": 46.2, "ωB97M-V in C-PCM": 51.0}, "energy_without_thermal_terms_by_ωB97M-V_kJ_per_mol": -20.4, "note": "By ωB97M-V, with the thermal terms, it lies under a neighbouring minimum, and so is no barrier from that side.", "centre": "Ge6", "centre's_charge": 1.72, "centre's_neighbours": [{"atoms": "Ge6–O5", "group": "O(Si), which leaves", "length_ang": 1.89, "bond_order": 0.55, "charge": -1.02, "hydrogen_bonds_accepted": 0}, {"atoms": "Ge6–O7", "group": "OH", "length_ang": 1.826, "bond_order": 0.67, "charge": -0.85, "hydrogen_bonds_accepted": 1, "angle_from_the_leaving_atom": 88}, {"atoms": "Ge6–O8", "group": "OH", "length_ang": 1.805, "bond_order": 0.73, "charge": -0.89, "hydrogen_bonds_accepted": 0, "angle_from_the_leaving_atom": 91}, {"atoms": "Ge6–O9", "group": "OH", "length_ang": 1.83, "bond_order": 0.67, "charge": -0.85, "hydrogen_bonds_accepted": 1, "angle_from_the_leaving_atom": 93}, {"atoms": "Ge6–O12", "group": "OH", "length_ang": 1.91, "bond_order": 0.54, "charge": -0.85, "hydrogen_bonds_accepted": 1, "angle_from_the_leaving_atom": 176}], "other_changing_bonds": [{"atoms": "O10–H23", "length_ang": 1.236, "bond_order": 0.4}, {"atoms": "O11–H23", "length_ang": 1.188, "bond_order": 0.44}, {"atoms": "O11–H24", "length_ang": 1.042, "bond_order": 0.63}, {"atoms": "O12–H24", "length_ang": 1.499, "bond_order": 0.21}]}, {"point": "intermediate 2", "what": "an adduct", "molecules": "GeSiH₇O₈⁻ + H₃O⁺ + 2 H₂O", "free_energy_at_25_C_kJ_per_mol": {"ωB97M-V": 50.1, "PBE0-D3(BJ)": 44.4, "r²SCAN-D4": 31.4, "LC-ωPBE-D3(BJ)": 52.8, "ωB97M-V in C-PCM": 56.6}, "energy_without_thermal_terms_by_ωB97M-V_kJ_per_mol": -25.1, "centre": "Ge6", "centre's_charge": 1.72, "centre's_neighbours": [{"atoms": "Ge6–O5", "group": "O(Si), which leaves", "length_ang": 1.895, "bond_order": 0.55, "charge": -1.02, "hydrogen_bonds_accepted": 0}, {"atoms": "Ge6–O7", "group": "OH", "length_ang": 1.828, "bond_order": 0.67, "charge": -0.85, "hydrogen_bonds_accepted": 1, "angle_from_the_leaving_atom": 88}, {"atoms": "Ge6–O8", "group": "OH", "length_ang": 1.806, "bond_order": 0.73, "charge": -0.89, "hydrogen_bonds_accepted": 0, "angle_from_the_leaving_atom": 90}, {"atoms": "Ge6–O9", "group": "OH", "length_ang": 1.843, "bond_order": 0.64, "charge": -0.83, "hydrogen_bonds_accepted": 1, "angle_from_the_leaving_atom": 93}, {"atoms": "Ge6–O12", "group": "OH", "length_ang": 1.888, "bond_order": 0.58, "charge": -0.87, "hydrogen_bonds_accepted": 1, "angle_from_the_leaving_atom": 176}]}, {"point": "saddle 3", "what": "Between the two ends of its descents, H23 moves from O11 to O5.", "unstable_mode_per_cm": "627i", "that_mode_mostly_changes": ["O5–H23", "O11–H23"], "free_energy_at_25_C_kJ_per_mol": {"ωB97M-V": 43.4, "PBE0-D3(BJ)": 41.3, "r²SCAN-D4": 28.3, "LC-ωPBE-D3(BJ)": 47.1, "ωB97M-V in C-PCM": 47.4}, "energy_without_thermal_terms_by_ωB97M-V_kJ_per_mol": -14.8, "note": "By ωB97M-V, with the thermal terms, it lies under a neighbouring minimum, and so is no barrier from that side.", "centre": "Ge6", "centre's_charge": 1.73, "centre's_neighbours": [{"atoms": "Ge6–O5", "group": "OH(Si), which leaves", "length_ang": 2.022, "bond_order": 0.4, "charge": -0.92, "hydrogen_bonds_accepted": 0}, {"atoms": "Ge6–O7", "group": "OH", "length_ang": 1.809, "bond_order": 0.7, "charge": -0.85, "hydrogen_bonds_accepted": 1, "angle_from_the_leaving_atom": 85}, {"atoms": "Ge6–O8", "group": "OH", "length_ang": 1.851, "bond_order": 0.65, "charge": -0.92, "hydrogen_bonds_accepted": 0, "angle_from_the_leaving_atom": 177}, {"atoms": "Ge6–O9", "group": "OH", "length_ang": 1.798, "bond_order": 0.74, "charge": -0.88, "hydrogen_bonds_accepted": 0, "angle_from_the_leaving_atom": 84}, {"atoms": "Ge6–O13", "group": "OH", "length_ang": 1.83, "bond_order": 0.66, "charge": -0.83, "hydrogen_bonds_accepted": 2, "angle_from_the_leaving_atom": 85}], "other_changing_bonds": [{"atoms": "O5–H23", "length_ang": 1.21, "bond_order": 0.41}, {"atoms": "O11–H23", "length_ang": 1.214, "bond_order": 0.42}]}, {"point": "intermediate 3", "what": "an adduct", "molecules": "GeSiH₈O₈ + 3 H₂O", "free_energy_at_25_C_kJ_per_mol": {"ωB97M-V": 36.7, "PBE0-D3(BJ)": 38.0, "r²SCAN-D4": 27.8, "LC-ωPBE-D3(BJ)": 41.6, "ωB97M-V in C-PCM": 35.4}, "energy_without_thermal_terms_by_ωB97M-V_kJ_per_mol": -23.9, "centre": "Ge6", "centre's_charge": 1.74, "centre's_neighbours": [{"atoms": "Ge6–O5", "group": "OH(Si), which leaves", "length_ang": 2.109, "bond_order": 0.32, "charge": -0.86, "hydrogen_bonds_accepted": 0}, {"atoms": "Ge6–O7", "group": "OH", "length_ang": 1.837, "bond_order": 0.67, "charge": -0.91, "hydrogen_bonds_accepted": 0, "angle_from_the_leaving_atom": 177}, {"atoms": "Ge6–O8", "group": "OH", "length_ang": 1.803, "bond_order": 0.71, "charge": -0.85, "hydrogen_bonds_accepted": 1, "angle_from_the_leaving_atom": 82}, {"atoms": "Ge6–O9", "group": "OH", "length_ang": 1.791, "bond_order": 0.74, "charge": -0.88, "hydrogen_bonds_accepted": 0, "angle_from_the_leaving_atom": 83}, {"atoms": "Ge6–O13", "group": "OH", "length_ang": 1.808, "bond_order": 0.7, "charge": -0.84, "hydrogen_bonds_accepted": 1, "angle_from_the_leaving_atom": 83}]}, {"point": "saddle 4", "what": "Between the two ends of its descents, Ge6–O5 breaks.", "unstable_mode_per_cm": "30, which isn't imaginary", "that_mode_mostly_changes": ["O5–Ge6"], "free_energy_at_25_C_kJ_per_mol": {"ωB97M-V": 37.4, "PBE0-D3(BJ)": 39.2, "r²SCAN-D4": 32.5, "LC-ωPBE-D3(BJ)": 43.7, "ωB97M-V in C-PCM": 37.9}, "energy_without_thermal_terms_by_ωB97M-V_kJ_per_mol": -20.5, "centre": "Ge6", "centre's_charge": 1.78, "centre's_neighbours": [{"atoms": "Ge6–O5", "group": "OH(Si), which leaves", "length_ang": 2.565, "bond_order": 0.13, "charge": -0.9, "hydrogen_bonds_accepted": 0}, {"atoms": "Ge6–O7", "group": "OH", "length_ang": 1.798, "bond_order": 0.74, "charge": -0.89, "hydrogen_bonds_accepted": 0, "angle_from_the_leaving_atom": 176}, {"atoms": "Ge6–O8", "group": "OH", "length_ang": 1.787, "bond_order": 0.73, "charge": -0.83, "hydrogen_bonds_accepted": 1, "angle_from_the_leaving_atom": 77}, {"atoms": "Ge6–O9", "group": "OH", "length_ang": 1.775, "bond_order": 0.78, "charge": -0.86, "hydrogen_bonds_accepted": 0, "angle_from_the_leaving_atom": 75}, {"atoms": "Ge6–O13", "group": "OH", "length_ang": 1.788, "bond_order": 0.73, "charge": -0.83, "hydrogen_bonds_accepted": 1, "angle_from_the_leaving_atom": 76}]}, {"point": "the products' complex", "molecules": "SiH₄O₄ + GeH₄O₄ + 3 H₂O", "free_energy_at_25_C_kJ_per_mol": {"ωB97M-V": 11.8, "PBE0-D3(BJ)": 5.9, "r²SCAN-D4": 3.3, "LC-ωPBE-D3(BJ)": 14.2, "ωB97M-V in C-PCM": 21.4}, "energy_without_thermal_terms_by_ωB97M-V_kJ_per_mol": -47.5, "centre": "Ge6", "centre's_charge": 1.79, "centre's_neighbours": [{"atoms": "Ge6–O5", "group": "OH(Si), which leaves", "length_ang": 4.735, "bond_order": 0, "charge": -0.95, "hydrogen_bonds_accepted": 0}, {"atoms": "Ge6–O7", "group": "OH", "length_ang": 1.778, "bond_order": 0.76, "charge": -0.86, "hydrogen_bonds_accepted": 1}, {"atoms": "Ge6–O8", "group": "OH", "length_ang": 1.768, "bond_order": 0.78, "charge": -0.85, "hydrogen_bonds_accepted": 1}, {"atoms": "Ge6–O9", "group": "OH", "length_ang": 1.77, "bond_order": 0.8, "charge": -0.86, "hydrogen_bonds_accepted": 0}, {"atoms": "Ge6–O11", "group": "OH", "length_ang": 1.784, "bond_order": 0.75, "charge": -0.83, "hydrogen_bonds_accepted": 1}]}], "barrier": {"at_25_C_kJ_per_mol": {"ωB97M-V": 50.1, "PBE0-D3(BJ)": 45.2, "r²SCAN-D4": 36.8, "LC-ωPBE-D3(BJ)": 52.8, "ωB97M-V in C-PCM": 56.6}, "range_over_the_methods_kJ_per_mol": 19.8, "that_range_as_percent_of_ωB97M-V's_barrier": 40, "by_ωB97M-V_it_runs": "from the separate reactants to intermediate 2", "its_parts_by_ωB97M-V_kJ_per_mol": {"energy_in_a_vacuum": -27.5, "the_continuum": 2.4, "zero_point_energy": 18.0, "thermal_enthalpy": -8.3, "minus_T_times_entropy": 65.4}, "the_same_rise_by_the_structures'_B3LYP-D4_kJ_per_mol": 37.5}, "rates": [{"celsius": 25, "barrier_by_ωB97M-V_kJ_per_mol": 50.1, "log10_of_the_rate_per_second_in_pure_water": {"ωB97M-V": 4.0, "PBE0-D3(BJ)": 4.9, "r²SCAN-D4": 6.4, "LC-ωPBE-D3(BJ)": 3.5, "ωB97M-V in C-PCM": 2.9}}, {"celsius": 80, "barrier_by_ωB97M-V_kJ_per_mol": 62.1, "log10_of_the_rate_per_second_in_pure_water": {"ωB97M-V": 3.7, "PBE0-D3(BJ)": 4.5, "r²SCAN-D4": 6.4, "LC-ωPBE-D3(BJ)": 3.3, "ωB97M-V in C-PCM": 2.7}}, {"celsius": 160, "barrier_by_ωB97M-V_kJ_per_mol": 79.9, "log10_of_the_rate_per_second_in_pure_water": {"ωB97M-V": 3.3, "PBE0-D3(BJ)": 4.0, "r²SCAN-D4": 5.6, "LC-ωPBE-D3(BJ)": 3.0, "ωB97M-V in C-PCM": 2.5}}], "another_path": {"mechanism": "associative: the centre takes a new group, and the bond breaks afterwards", "points": ["the reactants' complex", "saddle 1", "intermediate 1", "saddle 2", "intermediate 2", {"point": "saddle 5", "what": "Between the two ends of its descents, Ge6–O5 breaks and H23 moves from O11 to O5.", "unstable_mode_per_cm": "653i", "that_mode_mostly_changes": ["O5–H23", "O11–H23"], "free_energy_at_25_C_kJ_per_mol": {"ωB97M-V": 43.5, "PBE0-D3(BJ)": 40.7, "r²SCAN-D4": 28.1, "LC-ωPBE-D3(BJ)": 46.6, "ωB97M-V in C-PCM": 49.2}, "energy_without_thermal_terms_by_ωB97M-V_kJ_per_mol": -15.1, "note": "By ωB97M-V, with the thermal terms, it lies under a neighbouring minimum, and so is no barrier from that side.", "centre": "Ge6", "centre's_charge": 1.73, "centre's_neighbours": [{"atoms": "Ge6–O5", "group": "O(Si), which leaves", "length_ang": 2.049, "bond_order": 0.39, "charge": -0.92, "hydrogen_bonds_accepted": 1}, {"atoms": "Ge6–O7", "group": "OH", "length_ang": 1.842, "bond_order": 0.66, "charge": -0.92, "hydrogen_bonds_accepted": 0, "angle_from_the_leaving_atom": 175}, {"atoms": "Ge6–O8", "group": "OH", "length_ang": 1.826, "bond_order": 0.66, "charge": -0.82, "hydrogen_bonds_accepted": 2, "angle_from_the_leaving_atom": 84}, {"atoms": "Ge6–O9", "group": "OH", "length_ang": 1.795, "bond_order": 0.75, "charge": -0.88, "hydrogen_bonds_accepted": 0, "angle_from_the_leaving_atom": 88}, {"atoms": "Ge6–O13", "group": "OH", "length_ang": 1.813, "bond_order": 0.7, "charge": -0.85, "hydrogen_bonds_accepted": 1, "angle_from_the_leaving_atom": 85}], "other_changing_bonds": [{"atoms": "O5–H23", "length_ang": 1.214, "bond_order": 0.41}, {"atoms": "O11–H23", "length_ang": 1.21, "bond_order": 0.42}]}, "the products' complex"], "barrier_at_25_C_kJ_per_mol": {"ωB97M-V": 50.1, "PBE0-D3(BJ)": 45.2, "r²SCAN-D4": 35.6, "LC-ωPBE-D3(BJ)": 52.8, "ωB97M-V in C-PCM": 56.6}}, "net_reaction": {"about": "That bond's reaction with the neutral reagent, between separate molecules in the continuum with no explicit water, each at 1 mol/L but for water, which is pure. Against eight measured equilibria, ωB97M-V's net reactions are 28 kJ/mol (109%) too favourable for the four in which HF replaces a borate's OH, and 6 (47%) off on average for the rest.", "smiles": "O + O[Si](O)(O)[O][Ge]([OH])([OH])[OH] >> O[Si](O)(O)O + [OH][Ge]([OH])([OH])[OH]", "free_energy_at_25_C_kJ_per_mol": {"ωB97M-V": -4.6, "PBE0-D3(BJ)": -4.3, "r²SCAN-D4": -5.4, "LC-ωPBE-D3(BJ)": -3.3, "CCSD(T)": -4.2, "ωB97M-V in C-PCM": 0.0}, "energy_without_thermal_terms_by_ωB97M-V_kJ_per_mol": 15.2}, "other_saddles_or_held_points": {"about": "These are the structures' own B3LYP-D4 energies, with no thermal terms, above the reactants' complex. None is on the paths above.", "list": [{"between": ["the products' complex", "intermediate 1"], "is_a_saddle": true, "energy_kJ_per_mol": 70.4, "changing_bonds_ang": ["O–Ge 1.99", "O–H 1.54", "O–H 1.64", "O–H 1.25", "O–H 1.17", "O–H 1.03"]}]}, "starts_in_the_search": 10339, "doubts": ["Some of these results are doubtful; see the notes after them."], "series": ["Ge(OH)₃ bound to a bridge or a halogen, in which what changes is the group that leaves", "M(OH)₃–OSi(OH)₃, in which what changes is the element M", "Ge(OH)₃–OSi(OH)₃ with each etchant"], "structures_ang": {"the separate cluster": ["O -1.145 -2.128 1.413", "Si -1.057 -1.070 0.176", "O -1.790 -1.889 -1.027", "O -1.764 0.378 0.505", "O 0.479 -0.674 -0.190", "Ge 1.446 0.813 -0.302", "O 2.186 0.956 -1.899", "O 0.400 2.188 0.100", "O 2.875 0.705 0.730", "H -0.761 -1.883 2.269", "H -1.854 -1.479 -1.903", "H -2.700 0.430 0.749", "H 1.532 1.091 -2.604", "H -0.502 1.864 0.307", "H 2.654 0.698 1.676"], "the reactants' complex": ["O 0.103 0.196 -1.879", "Si 1.065 1.331 -1.198", "O 2.561 0.729 -0.981", "O 1.154 2.592 -2.234", "O 0.418 1.843 0.215", "Ge -0.319 1.219 1.685", "O -2.064 1.465 1.393", "O 0.064 -0.474 2.015", "O 0.343 2.241 2.966", "O -2.431 0.043 -0.972", "O -1.355 -2.128 0.475", "O 0.761 -2.444 -1.304", "O 2.418 -1.392 0.690", "H -0.860 0.182 -1.631", "H 2.629 -0.035 -0.346", "H 1.706 3.354 -2.003", "H -2.619 1.136 2.120", "H -0.502 -1.105 1.473", "H 0.073 1.954 3.855", "H -3.212 0.213 -1.521", "H -2.499 0.639 -0.193", "H -1.883 -1.493 -0.055", "H -0.649 -2.415 -0.148", "H 0.875 -3.056 -2.046", "H 0.577 -1.560 -1.697", "H 1.947 -1.948 0.033", "H 1.701 -1.087 1.288"], "saddle 1": ["O 0.471 1.787 1.370", "Si -0.876 0.881 1.260", "O -1.266 0.345 2.748", "O -2.158 1.724 0.660", "O -0.712 -0.345 0.202", "Ge 0.524 -1.340 -0.563", "O 1.623 -0.509 -1.699", "O -0.057 -2.953 -1.030", "O 1.619 -1.594 0.849", "O 0.629 -1.476 3.418", "O -0.913 -0.862 -2.562", "O -2.454 1.339 -2.092", "O 1.959 2.120 -0.839", "H 1.022 1.955 0.557", "H -0.614 -0.303 3.127", "H -2.394 2.578 1.054", "H 1.174 -0.419 -2.558", "H 0.298 -3.623 -0.421", "H 2.414 -2.110 0.639", "H 1.059 -1.582 2.535", "H 1.323 -1.121 3.994", "H -1.489 -0.071 -2.396", "H -1.520 -1.595 -2.742", "H -2.385 1.558 -1.136", "H -2.111 2.118 -2.554", "H 2.887 2.297 -0.623", "H 1.948 1.202 -1.198"], "intermediate 1": ["O -2.378 -0.545 -1.618", "Si -2.237 1.037 -1.147", "O -3.166 2.018 -2.074", "O -2.823 1.276 0.355", "O -0.664 1.355 -1.300", "Ge 0.918 0.478 -0.945", "O 1.087 1.265 0.667", "O 1.818 1.134 -2.345", "O 0.284 -1.206 -1.023", "O -0.054 -2.067 1.620", "O 2.655 -1.849 1.670", "O 2.759 -0.421 -0.509", "O -1.017 0.525 2.241", "H -3.200 -1.026 -1.442", "H -3.059 1.975 -3.036", "H -2.239 1.009 1.110", "H 1.944 1.092 1.087", "H 1.221 1.679 -2.882", "H -0.652 -1.194 -1.321", "H 0.004 -1.862 0.659", "H -0.450 -1.252 1.997", "H 2.971 -1.339 2.432", "H 1.674 -1.943 1.798", "H 2.755 -1.002 0.325", "H 3.107 -0.965 -1.234", "H -1.053 0.941 3.116", "H -0.208 0.884 1.799"], "saddle 2": ["O -2.339 -0.557 -1.806", "Si -2.143 0.992 -1.254", "O -3.037 1.944 -2.250", "O -2.755 1.167 0.255", "O -0.571 1.289 -1.353", "Ge 1.047 0.399 -0.946", "O 1.085 1.306 0.638", "O 1.825 1.058 -2.436", "O 0.274 -1.259 -1.014", "O 0.095 -2.033 1.520", "O 2.488 -1.749 1.707", "O 2.702 -0.404 -0.432", "O -0.939 0.384 2.156", "H -3.166 -1.027 -1.623", "H -3.166 2.872 -2.006", "H -2.179 0.884 1.007", "H 1.925 1.141 1.095", "H 1.160 1.547 -2.946", "H -0.632 -1.215 -1.384", "H 0.056 -1.856 0.532", "H -0.345 -1.231 1.911", "H 2.741 -1.189 2.460", "H 1.310 -1.900 1.707", "H 2.652 -1.194 0.841", "H 3.073 -0.948 -1.143", "H -0.997 0.753 3.050", "H -0.163 0.825 1.716"], "intermediate 2": ["O -2.377 -0.537 -1.681", "Si -2.182 1.023 -1.144", "O -3.127 2.060 -1.997", "O -2.755 1.190 0.378", "O -0.616 1.317 -1.313", "Ge 1.024 0.439 -0.952", "O 1.098 1.367 0.622", "O 1.717 1.065 -2.498", "O 0.228 -1.222 -0.945", "O 0.093 -1.958 1.492", "O 2.606 -1.756 1.757", "O 2.678 -0.347 -0.492", "O -0.843 0.376 2.187", "H -3.200 -1.008 -1.484", "H -3.026 2.081 -2.960", "H -2.162 0.888 1.108", "H 1.953 1.205 1.053", "H 1.023 1.542 -2.981", "H -0.690 -1.185 -1.294", "H 0.093 -1.753 0.477", "H -0.325 -1.128 1.898", "H 2.901 -1.191 2.488", "H 1.105 -1.915 1.727", "H 2.717 -1.206 0.923", "H 3.029 -0.888 -1.215", "H -0.866 0.684 3.107", "H -0.096 0.859 1.737"], "saddle 3": ["O 2.637 -1.895 -0.261", "Si 1.913 -0.430 -0.279", "O 2.045 0.362 1.156", "O 2.651 0.416 -1.452", "O 0.295 -0.627 -0.567", "Ge -0.947 -1.652 0.656", "O 0.255 -2.994 0.491", "O -2.011 -2.655 1.791", "O -2.175 -1.327 -0.618", "O -1.536 2.113 0.960", "O -0.782 1.355 -1.450", "O 1.434 2.770 -2.167", "O -0.584 -0.317 1.854", "H 2.008 -2.586 0.044", "H 1.228 0.281 1.693", "H 2.307 1.310 -1.689", "H 0.020 -3.730 1.078", "H -2.794 -2.164 2.080", "H -3.010 -1.761 -0.380", "H -1.145 1.759 -0.603", "H -2.492 2.156 1.113", "H -0.063 1.961 -1.766", "H -0.252 0.340 -1.047", "H 1.624 3.567 -1.647", "H 1.546 3.034 -3.094", "H -0.929 -0.552 2.731", "H -1.243 1.264 1.372"], "intermediate 3": ["O 1.747 1.338 1.227", "Si 1.175 1.667 -0.254", "O 0.459 3.133 -0.195", "O 2.358 1.696 -1.376", "O 0.055 0.519 -0.696", "Ge 0.296 -1.478 -1.330", "O 0.458 -3.202 -1.944", "O 2.039 -1.019 -1.308", "O -0.759 -0.935 -2.671", "O 0.123 -0.390 2.470", "O -2.097 1.233 2.507", "O -2.366 1.100 -0.174", "O -0.467 -1.829 0.271", "H 1.217 0.706 1.784", "H 0.148 3.539 -1.019", "H 2.611 0.783 -1.629", "H 1.010 -3.748 -1.363", "H 2.585 -1.744 -1.652", "H -0.947 -1.687 -3.255", "H -1.292 0.670 2.603", "H 0.414 -0.944 3.211", "H -2.959 0.362 -0.381", "H -1.819 2.121 2.778", "H -2.357 1.167 0.820", "H -0.939 0.734 -0.514", "H -0.612 -2.784 0.371", "H -0.081 -1.007 1.719"], "saddle 4": ["O 0.945 3.301 -1.069", "Si 1.203 1.845 -0.361", "O 2.701 1.316 -0.744", "O 0.987 2.165 1.223", "O 0.182 0.665 -0.867", "Ge 0.465 -1.867 -1.170", "O 0.576 -3.634 -1.484", "O 2.153 -1.302 -1.012", "O -0.414 -1.329 -2.616", "O -0.010 -0.017 2.463", "O -2.482 1.181 2.278", "O -2.397 1.034 -0.444", "O -0.418 -1.711 0.377", "H 1.165 3.396 -2.008", "H 2.722 0.339 -0.884", "H 0.689 1.399 1.775", "H 1.039 -4.110 -0.775", "H 2.777 -1.986 -1.309", "H -0.644 -2.099 -3.163", "H -1.633 0.721 2.481", "H 0.400 -0.457 3.222", "H -2.497 1.116 0.540", "H -3.171 0.624 2.670", "H -2.704 1.880 -0.804", "H -0.801 0.808 -0.728", "H -0.747 -2.581 0.661", "H -0.084 -0.696 1.747"], "the products' complex": ["O -2.061 2.143 2.595", "Si -1.002 1.229 1.742", "O -0.728 2.129 0.405", "O -1.609 -0.240 1.315", "O 0.310 0.957 2.666", "Ge 0.275 -1.034 -1.630", "O 0.164 -1.845 -0.052", "O 0.664 0.686 -1.496", "O 1.537 -1.848 -2.567", "O -3.335 -0.194 -0.712", "O -1.302 -0.981 -2.463", "O 2.175 -0.660 1.599", "O 3.112 1.077 -0.403", "H -2.318 1.847 3.480", "H -0.267 1.673 -0.338", "H -2.330 -0.239 0.623", "H -0.515 -1.396 0.513", "H 1.579 0.841 -1.142", "H 1.544 -2.810 -2.431", "H -2.696 -0.479 -1.404", "H -4.018 -0.883 -0.697", "H -1.560 -1.840 -2.838", "H 1.021 0.353 2.313", "H 2.606 -0.072 0.941", "H 1.590 -1.228 1.055", "H 3.876 0.822 -0.946", "H 3.289 1.992 -0.128"], "saddle 5": ["O 1.908 1.636 2.013", "Si 1.627 0.848 0.609", "O 2.166 -0.705 0.635", "O 2.415 1.693 -0.533", "O -0.003 0.780 0.332", "Ge -1.310 -0.197 1.572", "O -2.423 -1.204 2.639", "O -0.432 -1.692 0.999", "O -2.645 0.546 0.630", "O 1.817 0.997 -3.126", "O -0.593 0.454 -1.995", "O -0.825 -2.146 -1.693", "O -0.524 0.767 2.891", "H 1.173 1.474 2.647", "H 1.434 -1.343 0.784", "H 2.312 1.430 -1.478", "H -3.142 -0.669 3.008", "H -0.731 -2.464 1.507", "H -2.330 1.240 0.030", "H 1.892 1.712 -3.779", "H 2.282 0.240 -3.519", "H -0.732 -0.543 -2.024", "H -0.304 0.648 -0.836", "H -1.713 -2.513 -1.824", "H -0.711 -2.081 -0.713", "H -0.824 0.448 3.758", "H 0.218 0.642 -2.534"]}, "notes_on_the_results": {"doubts": ["For saddle 4: the surface is so flat that the vibrations don't confirm it as a saddle."]}, "run_times": ["search by a learned potential (OrbMol-v2) plus a model of solvation (27 atoms): 914 s on 32 vCPUs (AMD EPYC).", "convergence of saddles, with the descents to their ends, by B3LYP-D4 in C-PCM water, in PySCF, 6 runs (27 atoms): 625 to 984 s each on 16 vCPUs (AMD EPYC, Intel Xeon).", "relaxation of the lowest candidates by B3LYP-D4 in C-PCM water, in PySCF, 5 runs (27 atoms): 426 to 612 s each on 16 vCPUs (AMD EPYC, Intel Xeon).", "vibrations by B3LYP-D4 in C-PCM water, in PySCF, 10 runs (27 atoms): 551 to 907 s each on 32 vCPUs (AMD EPYC, Intel Xeon).", "search by a learned potential (OrbMol-v2) plus a model of solvation, 2 runs (12 to 15 atoms): 124 to 287 s each on 16 vCPUs (AMD EPYC).", "relaxation of the lowest candidates by B3LYP-D4 in C-PCM water, in PySCF (15 atoms): 271 s on 8 vCPUs (AMD EPYC).", "vibrations by B3LYP-D4 in C-PCM water, in PySCF (15 atoms): 193 s on 16 vCPUs (AMD EPYC).", "relaxation of the lowest candidates by B3LYP-D4 in C-PCM water, in PySCF, 4 runs (3 to 12 atoms): 17 to 133 s each on 4 vCPUs (AMD EPYC, Intel Xeon).", "vibrations by B3LYP-D4 in C-PCM water, in PySCF, 4 runs (3 to 12 atoms): 7 to 235 s each on 4 vCPUs (AMD EPYC, Intel Xeon).", "search by a learned potential (OrbMol-v2) plus a model of solvation, 3 runs (3 to 9 atoms): 10 to 208 s each on 4 vCPUs (AMD EPYC, Intel Xeon).", "def2-TZVPD single points in PySCF, in four functionals in SMD water, and in ωB97M-V also in C-PCM and a vacuum, 10 runs (27 atoms): 527 to 730 s each on 8 vCPUs (AMD EPYC, Intel Xeon).", "def2-TZVPD single points in PySCF, in four functionals in SMD water, and in ωB97M-V also in C-PCM and a vacuum, 5 runs (3 to 15 atoms): 18 to 352 s each on 4 vCPUs (AMD EPYC, Intel Xeon)."]}